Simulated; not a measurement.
{"fragment": "CH3N(CH2)CHCHN(CH3)CH3", "formula": "C6H13N2", "face": "δ-Ni₂Si(100)", "about": "Part of a network of reactions for the thermal atomic layer deposition of Ni2Si on itself. The slab was cut from the crystal at rev-vdW-DF2's lattice (a = 5.016, b = 3.715, c = 7.040 Å), and is 6.9 Å thick, with its lowest 44% of atoms held and Ni outermost. In rev-vdW-DF2 it had the lowest surface energy, by only 1 to 3%, of 57 endings of 9 low-index faces that aren't polar, each in its smallest cell, at chemical potentials midway between those of the film's equilibria with its two neighbouring solids. In rev-vdW-DF2's tests of this slab with Cl, CO and an adatom, a finer k-mesh than the energies' moved an energy of adsorption by up to 0.007 eV (0.5%), a wider cell (where the site was the same) by 0.009 eV (0.7%), and more held layers by 0.07 eV (5.0%), where the percentages are of those energies' mean size. The film is taken to be this form of the crystal, though it may grow in another, or be amorphous.", "method": "Plane-wave PAW DFT. rev-vdW-DF2 made the structures and vibrations, from starts that learned potentials proposed, and r²SCAN+rVV10, optB88-vdW and RPBE are single points on those structures. optB88-vdW is close kin to rev-vdW-DF2, so their agreement shows little, and RPBE has no dispersion, so it binds large fragments too weakly. A star marks what is adsorbed. Each fragment is alone in its cell on a clean face, where a film that grows is crowded and rough. Energies are electronic, with no zero-point energy unless they say so. The slab is Ni48Si24, with its lowest 32 atoms held, in a cell of 1.05 nm² by 25 Å, with a dipole correction. Its k-mesh is 2×2 shifted for structures and 3×3 for energies, which are extrapolated from a Gaussian smearing of 0.2 eV. Each energy had a search for lower electronic states. rev-vdW-DF2's also tested for a magnet, and the other methods have spin only where it found one. Free molecules and solids were relaxed in rev-vdW-DF2 too, in cells and meshes of their own, and each method has one cutoff for them and the slab. Atoms count as bonded within 1.22 times the sum of their covalent radii plus 0.1 Å, and hollows of different stacking aren't told apart. Wavenumbers are with the slab held still, so by the reduced mass the stretch of a bond to one of its atoms is too low, by up to about half where that atom is much the lighter.", "search": "The learned potential PET-MAD relaxed 112 starts, which were made by docking it at random sites. It then tried 96 changes to the lowest. Another learned potential relaxed 144 more starts. DFT relaxed 5 of the proposed structures.", "known_errors": ["Against 9 binding energies of H, O and small molecules on Ru, Rh and Ir, derived from measurements, the mean absolute error was 0.33 eV (29% of the mean size) in rev-vdW-DF2, 0.49 (43%) in r²SCAN+rVV10, 0.33 (29%) in optB88-vdW and 0.29 (25%) in RPBE. In rev-vdW-DF2, all of them were too strong. RPBE's error is mostly that of NH₃ and two alkanes, which it binds too weakly or not at all. In rev-vdW-DF2, 7 differences between them of over 0.2 eV (0.61 on average) were 25% off, and 100% had the right sign. So rev-vdW-DF2 missed our pass mark (0.2 eV and 25%, with differences under 50% off and 85% right in sign). Trends between faces are barely tested. No measured case had a halogen, a precursor or a large ligand, or was on Mo or a compound.", "A random 75 early fragments were searched again, about three times as hard and from another seed. In rev-vdW-DF2 that found a state over 0.1 eV lower (3% of a mean formation energy) in 6 of them, by at most 0.8 eV. The larger ones among them had had about 50 to 65 starts on PET-MAD, where later ones have 112."], "first_starts_that_became_something_else_on_PET-MAD": {"cyclo[CH(CHN(CH3)2)CH2N(CH3)]*": 1}, "formation_energy_eV": {"reaction": "6 CH4(g) + 2 NH3(g) → CH3N(CH2)CHCHN(CH3)CH3* + 8.5 H2(g)", "rev-vdW-DF2": 4.8, "r²SCAN+rVV10": 5.45, "optB88-vdW": 4.72, "RPBE": 7.69, "range": "2.97 eV, 52% of their mean size (0.73 eV without RPBE)", "signs": "agree"}, "in_rev-vdW-DF2": {"bonded": "C to 1 Ni (×3); H to 1 Ni", "bonds_to_the_slab_Å": {"C1–Ni(s)": [1.99], "C9–Ni(s)": [2.18], "C11–Ni(s)": [2.15], "H20–Ni(s)": [1.82]}, "own_bonds_Å": {"C1–N4": 1.42, "N4–C5": 1.45, "N4–C9": 1.38, "C9–C11": 1.42, "C11–N13": 1.39, "N13–C14": 1.45, "N13–C18": 1.43, "C18–H20": 1.15}, "bader_charge_e": 0.11, "bader_charges_e": {"C1": 0.23, "N4": -1.08, "C5": 0.33, "C9": 0.33, "C11": 0.32, "N13": -1.05, "C14": 0.33, "C18": 0.38}, "work_function_eV": {"clean": 4.95, "with_it": 3.58}, "d_band_centre_of_the_bonded_atoms_when_clean_eV": -1.33, "largest_move_of_a_slab_atom_Å": 0.15, "wavenumbers_cm-1": "52 77 89 112 137 152 161 177 202 220 289 304 327 366 391 408 462 467 539 547 650 766 824 841 902 954 1003 1051 1062 1068 1076 1095 1099 1194 1225 1252 1304 1309 1339 1351 1377 1388 1407 1415 1421 1428 1433 1441 1453 1524 2426 2855 2865 2958 2974 2978 2980 3028 3030 3041 3052 3078 3088", "poses_and_their_eV_above_it_on_the_structures_mesh": [["C to 1 Ni (×3); H to 1 Ni", 0.0], ["C to 1 Ni (×3); H to 1 Ni", 0.05], ["C to 1 Ni (×3); N to 1 Ni", 0.12], ["C to 1 Ni (×3); N to 1 Ni", 0.21], ["C to 1 Si; C to 1 Ni (×2); N to 1 Ni", 0.38]], "structure_Å": "C1 0.00 0.00 2.01; H2 0.24 -0.95 2.49; H3 0.73 0.78 2.26; N4 -1.31 0.41 2.34; C5 -2.34 -0.60 2.46; H6 -1.87 -1.56 2.70; H7 -2.90 -0.72 1.51; H8 -3.04 -0.33 3.26; C9 -1.67 1.73 2.12; H10 -0.83 2.42 2.22; C11 -2.99 2.22 2.24; H12 -3.82 1.51 2.30; N13 -3.30 3.44 2.83; C14 -2.29 4.47 2.96; H15 -1.40 4.07 3.46; H16 -2.70 5.29 3.56; H17 -1.99 4.88 1.97; C18 -4.65 3.91 2.72; H19 -5.36 3.07 2.69; H20 -4.81 4.53 1.76; H21 -4.89 4.59 3.55; Ni(s) 0.25 -0.35 0.06; Ni(s) -2.46 2.19 0.15; Ni(s) -5.14 4.74 -0.01"}, "run_times": ["a search for a fragment's poses with the learned potential PET-MAD (93 atoms): 909 s on 16 vCPUs (AMD EPYC).", "relaxations with a learned potential, and not DFT (93 atoms): 26 s on one shared H100.", "rev-vdW-DF2 relaxation of a slab, 6 runs (72 to 93 atoms): 23 to 1,237 s each on 16 vCPUs (AMD EPYC, Intel Xeon).", "rev-vdW-DF2 single point on a slab, with a search for lower electronic states, 3 runs (72 to 93 atoms): 17 to 255 s each on 16 vCPUs (AMD EPYC).", "r²SCAN+rVV10 single point on a slab, with a search for lower electronic states, 2 runs (72 to 93 atoms): 100 to 345 s each on 16 vCPUs (AMD EPYC, Intel Xeon).", "optB88-vdW single point on a slab, with a search for lower electronic states, 2 runs (72 to 93 atoms): 37 to 258 s each on 16 vCPUs (AMD EPYC, Intel Xeon).", "RPBE single point on a slab, with a search for lower electronic states, 2 runs (72 to 93 atoms): 30 to 104 s each on 16 vCPUs (AMD EPYC, Intel Xeon).", "rev-vdW-DF2 force constants of an adsorbate by finite differences in the DFT code, 4 runs (93 atoms): 486 to 1,519 s each on 16 vCPUs (AMD EPYC, Intel Xeon)."]}